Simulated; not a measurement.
{"material": "amorphous Zr₅₄La₄₆ oxynitride with 11% N", "nominal_atomic_percent": {"La": 17.18, "N": 6.89, "O": 55.76, "Zr": 20.17}, "how_its_cells_were_made": "The learned potential PET-MAD-S 1.6 cooled 6 melts of about 100 atoms (starting temperature 4100 to 4300 K) at 89 to 95 K/ps, with its pressure corrected to DFT's, to 45% of their starting temperature, and then to 300 K in a few ps. VASP, in r²SCAN+rVV10 without spin, then relaxed each glass's atoms and volume at 0 K. Springs kept the hot anions from pairing. So fast a quench leaves more disorder than a real glass has, and the composition may really crystallise or unmix.", "cell": "Number 6 of 6. One cell's values scatter about the glass's.", "atoms_in_the_cell": {"La": 18, "N": 6, "O": 58, "Zr": 20}, "structure": {"method": "A learned potential's quench, last relaxed in r²SCAN+rVV10 by our DFT code.", "cubic_cell_side_angstrom": 11.521, "positions_angstrom": {"La": [[2.96, 3.9, 2.75], [5.29, 6.27, 5.52], [0.3, 7.6, 9.68], [8.99, 5.66, 10.97], [4.37, 1.73, 10.48], [11.22, 3.56, 4.25], [8.17, 1.56, 11.26], [5.63, 4.79, 0.42], [1.96, 8.87, 6.54], [8.97, 5.97, 6.16], [7.91, 3.86, 3.15], [0.11, 6.33, 2.1], [7.96, 1.68, 6.66], [5.88, 7.75, 8.98], [7.92, 7.36, 3.01], [11.17, 11.45, 9.6], [7.77, 10.81, 3.52], [10.94, 3.8, 8.07]], "N": [[11.41, 9.67, 5.46], [3.55, 0.4, 8.62], [10.12, 7.62, 0.09], [3.56, 10.38, 5.3], [2.5, 3.27, 10.0], [6.37, 3.43, 6.49]], "O": [[8.7, 8.08, 5.2], [2.23, 10.68, 2.97], [11.0, 4.39, 10.38], [6.77, 1.54, 4.06], [1.29, 1.39, 1.31], [8.98, 0.07, 1.65], [6.43, 10.09, 10.09], [6.18, 0.54, 0.49], [6.87, 6.35, 7.23], [4.43, 8.74, 10.63], [8.29, 1.18, 8.96], [11.36, 5.02, 6.17], [0.93, 4.16, 1.39], [5.46, 10.89, 2.66], [1.68, 2.53, 4.37], [2.09, 3.84, 7.38], [1.79, 6.3, 10.79], [1.27, 9.55, 8.74], [7.42, 9.19, 1.26], [3.0, 7.07, 5.61], [10.4, 7.55, 7.59], [9.88, 2.6, 2.58], [1.36, 0.54, 6.38], [9.76, 9.07, 2.8], [7.67, 5.59, 1.4], [3.79, 5.89, 1.57], [7.27, 5.71, 4.46], [4.21, 8.76, 1.62], [0.4, 1.81, 8.55], [1.35, 5.29, 3.96], [3.74, 4.43, 5.18], [7.95, 8.94, 7.93], [5.47, 3.69, 3.26], [4.32, 6.19, 10.45], [5.79, 8.34, 4.11], [3.84, 11.09, 0.07], [6.99, 5.96, 10.0], [4.31, 2.73, 1.04], [4.04, 9.33, 7.97], [3.97, 1.55, 3.53], [9.97, 10.92, 7.63], [4.59, 5.38, 8.03], [8.65, 4.37, 8.15], [10.63, 1.71, 11.36], [1.16, 8.12, 2.94], [10.22, 2.24, 6.08], [6.11, 3.29, 9.95], [1.92, 9.04, 11.36], [9.17, 10.52, 10.51], [3.81, 1.49, 6.18], [8.94, 11.29, 5.32], [9.87, 5.56, 3.44], [1.68, 0.1, 10.53], [7.07, 2.85, 1.29], [1.7, 6.4, 7.99], [11.47, 0.38, 3.81], [6.52, 11.35, 7.25], [11.39, 10.49, 1.23]], "Zr": [[10.91, 0.24, 5.84], [7.83, 10.67, 8.85], [0.11, 9.67, 3.41], [2.9, 5.2, 9.19], [1.95, 10.91, 0.91], [0.82, 3.08, 11.27], [1.96, 5.36, 5.93], [10.82, 1.03, 1.83], [2.27, 1.86, 7.77], [9.45, 9.46, 0.73], [4.3, 9.49, 3.54], [9.63, 9.07, 6.62], [3.02, 10.11, 9.71], [6.54, 4.52, 8.31], [5.59, 10.01, 0.5], [2.42, 0.65, 4.48], [3.3, 7.36, 0.27], [5.03, 2.83, 5.11], [5.57, 1.63, 2.22], [4.56, 11.12, 6.99]]}}, "density": {"method": "The volume that VASP's r²SCAN+rVV10 gave after the learned potential's quench.", "known_error": "It was 4% from the measured density (root mean square) in 45 oxide glasses and dense films.", "g_per_cm3": 5.79}, "thermal_conductivity": {"method": "Calculated by the harmonic theory of Allen and Feldman, in r²SCAN+rVV10 without spin, by our plane-wave PAW DFT code. That relaxed the cell's atoms again at its volume, to 0.003 eV/Å, and found its force constants by perturbation theory, at 500 eV and Γ. They were interpolated to 4×4×4 wavevectors, with the long-ranged forces of the Born charges. A mode's diffusivity sums its couplings to the others by the heat flux, and we gave that sum's delta function a Gaussian's standard deviation of 0.94 meV, which is four spacings of the lower half of the modes. The modes have Bose–Einstein statistics, and the structure is frozen at every temperature. Anharmonicity, the long free paths of sound waves, any electrons' heat and a film's interfaces are left out.", "known_error": "It usually reads low, and it failed its check on films. For about 55 bulk oxide glasses at room temperature, it gave a median 0.8 of the measured value, and 0.65 to 1.1 for eight in ten. About a quarter of those were measured as diffusivities, which we multiplied by our own heat capacities. For 19 oxide and nitride films the median was 0.8 too, but that range was 0.5 to 1.6, and it predicted the changes between one laboratory's films no better than assuming none. In–Zn and In–Ga–Zn oxides read 0.45 to 0.75, and no oxide of Hf or Zr could be checked. Other temperatures are nearly unchecked, and the cold values can be much lower still, as Si₃N₄'s was at 100 K.", "cautions": ["Some of these results are doubtful; see the notes after them."], "at_300_k_w_per_m_k": 0.795, "along_x_y_and_z_at_300_k_w_per_m_k": [0.812, 0.723, 0.851], "by_temperature_w_per_m_k": {"100 K": 0.422, "150 K": 0.572, "200 K": 0.677, "250 K": 0.747, "300 K": 0.795, "400 K": 0.853, "500 K": 0.884, "600 K": 0.903}, "notes_on_the_results": {"cautions": ["In this cell, some interpolated modes away from Γ are imaginary, and are left out."]}}, "dielectric_response": {"method": "Perturbation theory in r²SCAN+rVV10 by our DFT code, on a shifted 2×2×2 mesh, with the ions' part from the harmonic modes at Γ. One soft mode can dominate that part in a cell.", "known_error": "These weren't themselves checked against measurements. In 356 oxide cells both constants were a median 2% above those of a method in VASP, whose static constant erred by about 25% against measured oxides. That one was 1.6 to 1.8 times too high for five of nine films with much La or Zr, and only 0.4 to 0.6 of the four highest measured constants, those of Nb₂O₅, SrTa₂O₆, LaLuO₃ and a bismuth borate.", "electronic_dielectric_constant": 4.69, "static_dielectric_constant": 28.8, "mean_born_charges_e": {"La": 4.21, "N": -3.32, "O": -2.66, "Zr": 4.92}}, "run_times": ["r²SCAN+rVV10 relaxation, perturbation theory with a field and Allen–Feldman sums in our DFT code (102 atoms): 849 s on 16 vCPUs (AMD EPYC)."]}